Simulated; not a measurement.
{"formula": "LaZn3P3", "space_group": "P6_3/m", "property": "Bader charges", "method": {"name": "r²SCAN, with Bader's analysis of the density", "program": "our DFT code", "known_error": "In our tests on over 100 crystals, our DFT code's and VASP's mean charges of an element differed by 0.01 e in the median, and by about 0.3 e at most, in perchlorates, where our DFT code's match a calculation with all the electrons."}, "notes": ["A Bader charge is not an oxidation state: in a salt it's usually smaller, and in an alloy it also counts how the atoms share the space.", "Our own script averages the atoms' charges, and gives any maximum of the density on a bond between two like atoms of a non-metal or metalloid to those atoms."], "caution": "The crystal's structure or ground state is in some doubt; see the notes after the results.", "structure": {"cell": {"a": 9.569, "c": 3.969}, "sites": [["La", "2c", "1/3", "2/3", 0.25], ["Zn", "6h", 0.3543, 0.0368, 0.25], ["P", "6h", 0.4152, 0.305, 0.25]], "relaxed_in": "r²SCAN", "starting_structure": "a calculated one from the Alexandria database"}, "values": {"mean_charges_e": {"La": 1.74, "Zn": 0.6, "P": -1.17}, "mean_basin_volumes_Å3": {"La": 21.1, "Zn": 16.1, "P": 26.5}}, "ground_state": {"method": "r²SCAN", "program": "our DFT code", "energy_above_hull_meV_per_atom": 33, "magnetic_order": "none"}, "notes_on_the_results": {"notes": ["The basins leave out 5% of the cell, where the density is under 0.001 electrons per bohr³.", "The remaining notes are on the crystal's structure and ground state.", "The crystal lies 33 meV per atom above another structure of this formula, one built by analogy with a form of LaZn₃As₃, in space group Pnma.", "At its size, the gap in r²SCAN is typically 20 to 40% too narrow, by our tests, and can be under half the real one."]}, "run_times": {"this_property": ["Our DFT code, r²SCAN single point with Bader charges (14 atoms, 160 k-points): 22 s on 4 vCPUs (AMD EPYC)."]}}